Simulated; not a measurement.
{"formula": "Ti2AlSn", "space_group": "I-4m2", "property": "orbital make-up of the electronic states", "method": {"name": "r²SCAN, with Löwdin's projections of the states", "program": "our DFT code", "known_error": "In our tests on 61 crystals, our DFT code and VASP agreed within 0.05 eV on a centre and 1 point on a share nine times in ten, but another choice of orbitals often changes a share by 10 to 60% of itself, and typically moves a centre by 0.1 eV, or by 0.3 for an early metal's d and 0.7 for a metal's p."}, "notes": ["Our DFT code projects the states on free atoms' orbitals, made orthogonal by Löwdin's method, and our own script averages over energy, so counts and shares are approximate.", "A shell's centre is the mean energy of the middle 80% of its filled states, over all its element's atoms, and its marks are the means around their 10% and 90% points. Its count includes its share of the bonds, so a formally empty shell has one too.", "Energies are from the Fermi level, and states are counted down to −17 eV. A shell may have gaps between its marks, so its centre is a mean and needn't be a level. Weight in a distant band can pull a mark far out, and the centre too.", "Densities of states are of both spins, and are converged to about 5%, except beside narrow peaks and in dips. Those at the Fermi level are averaged over about 0.1 eV, so beside a steep edge they take in its tail.", "The rest of the states lies in shells that aren't named, such as most elements' outer s, or in no orbital, as between the atoms. Most metals' empty p shells aren't projected on, so their neighbours' counts and shares take in part of that weight.", "These states are calculated without spin–orbit coupling, which would split Sn 5p."], "values": {"filled_shells": {"Ti 3d": {"electrons_per_atom": 3.0, "centre_eV": -1.57, "lower_mark_eV": -4.3, "upper_mark_eV": -0.4}, "Al 3p": {"electrons_per_atom": 2.4, "centre_eV": -3.04, "lower_mark_eV": -8.0, "upper_mark_eV": -0.9}, "Sn 5s": {"electrons_per_atom": 1.3, "centre_eV": -8.18, "lower_mark_eV": -9.9, "upper_mark_eV": -3.4}, "Sn 5p": {"electrons_per_atom": 3.0, "centre_eV": -3.53, "lower_mark_eV": -6.4, "upper_mark_eV": -1.3}}, "states_at_the_fermi_level_per_eV_per_atom": 0.61, "mean_states_per_eV_per_atom_in_ranges_from_the_fermi_level": {"−1.5 to 0 eV": 0.82, "−0.3 to 0 eV": 0.51, "0 to 0.3 eV": 0.75, "0 to 1.5 eV": 0.98}, "shares_at_the_fermi_level_percent": {"Ti 3d": 84, "Al 3p": 6, "Sn 5p": 5, "the rest": 5}, "states_at_the_fermi_level_per_eV_per_atom_of_its_element": {"Ti 3d": 1.03, "Al 3p": 0.14, "Sn 5s": 0.01, "Sn 5p": 0.11}}, "structure": {"cell": {"a": 3.966, "c": 8.983}, "sites": [["Ti", "2a", 0, 0, 0], ["Ti", "2c", 0, 0.5, 0.25], ["Al", "2b", 0, 0, 0.5], ["Sn", "2d", 0, 0.5, 0.75]], "relaxed_in": "r²SCAN", "starting_structure": "a calculated one from the Alexandria database"}, "ground_state": {"method": "r²SCAN", "program": "our DFT code", "energy_above_hull_meV_per_atom": 68, "magnetic_order": "none"}, "notes_on_the_results": {"notes": ["Within 1.5 eV of the Fermi level the density of states, per eV and atom and averaged over about 0.1 eV, is highest (1.55) at the upper end of that range. Within 1.5 eV of the Fermi level it is lowest (0.42) at −0.35 eV."]}, "run_times": {"this_property": ["Our DFT code, r²SCAN single point with density of states (4 atoms, 10×10×10 k-mesh, 18×18×18 k-mesh for the density of states): 40 s on 4 vCPUs (AMD EPYC)."]}}